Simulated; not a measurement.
{"formula": "LuZrSb", "space_group": "I4/mmm", "property": "surface energy and work function", "of": {"face": "(1 0 1)", "termination": "half a plane of Zr, with Lu at 0.72 Å beneath it as cut"}, "method": {"name": "r²SCAN on a slab", "program": "dft", "known_error": "In our r²SCAN tests on four faces of Fe and Ni, work functions were 0.25 to 1.0 eV too low, and Fe's mean surface energy matched measurement; other magnets' are untested."}, "notes": ["The slab was started in the crystal's magnetic order, and no other was tried at the face.", "The surface stress is rough: in our test on one face of a metal, it went from 0.8 to 1.9 N/m with the mesh and the thickness.", "The cut leaves half of one plane on each side, and a face that ends in a whole plane can have very different values.", "The cut breaks 11.2 Lu–Sb (3.06 Å), 11.2 Lu–Zr (3.55 Å), 5.6 Zr–Sb (3.07 Å) and 5.6 Zr–Zr (3.00 Å) bonds per nm², for the two new faces together.", "The slab is bare and stoichiometric. A learned potential (PET-OMat) chose its cut and starting positions, from which r²SCAN relaxed it. A reconstruction may have been missed, and no other thickness was tried.", "The values leave out spin–orbit coupling.", "The remaining notes are on the crystal's structure and ground state.", "A real form can lie above another if it is made at high pressure or temperature. DFT can also misrank two forms, as r²SCAN puts rutile above anatase, and hcp Co above bcc."], "caution": "Some of these results are doubtful; see the notes after them.", "values": {"surface_energy_J_per_m2": 1.5, "work_function_eV": 3.17, "tensile_surface_stress_averaged_over_directions_N_per_m": 0.9, "outer_atoms_move_out_from_slab_middle_A": {"Zr": -0.3}}, "structure": {"cell": {"a": 4.239, "c": 16.272}, "sites": [["Lu", "4e", 0, 0, 0.1751], ["Zr", "4c", 0, 0.5, 0], ["Sb", "4e", 0, 0, 0.3636]], "relaxed_in": "r²SCAN", "starting_structure": "a calculated one from the Materials Project", "slab": {"atoms": 36, "thickness_A": 12.3, "surface_cell": {"a": 8.48, "b": 8.67, "gamma": 104.1}}}, "ground_state": {"method": "r²SCAN", "program": "dft", "energy_above_hull_meV_per_atom": 12, "magnetic_order": "ferromagnetic", "kind_of_order_is_decided_in_this_method": false}, "notes_on_the_results": {"notes": ["Those differ slightly, which adds to the error of any difference between the runs, and can by itself fail a check.", "Another cut of this face gives 1.42 J/m², as the mean of its two sides.", "Another cut of this face, which the learned potential puts about as low or lower, wasn't calculated to the end or failed a check.", "The remaining notes are on the crystal's structure and ground state.", "The crystal lies 12 meV per atom above another structure of this formula, one from our own calculations in space group P4/nmm.", "DFT often gives a metal weak moments that the real one lacks, so this one's may not be real."]}, "run_times": {"this_property": ["The learned potential PET-OMat, first guess at the structure, which DFT may not use (6 atoms): 11 s on 4 vCPUs (Intel Xeon).", "The learned potential PET-OMat, screening and relaxations of candidate slabs, 3 runs (at most 96 atoms): from 31 s (1 face) to 2.0 min (12 faces) on 16 vCPUs (AMD EPYC), summing to 3.1 min.", "r²SCAN relaxation in a fixed cell, 5 runs (spin-polarised, cell with vacuum, 5 steps): from 32 s (12 atoms, 81 k-points) to 10 min (36 atoms, 25 k-points) on 16 vCPUs (AMD EPYC), summing to 22 min.", "r²SCAN single point, 2 runs: 33 s (12 atoms, 169 k-points, cell with vacuum) and 55 s (6 atoms, 1,352 k-points) on 4 vCPUs (AMD EPYC).", "r²SCAN single point, 11 runs (spin-polarised): from 48 s (6 atoms, 1,352 k-points) to 11 min (36 atoms, 52 k-points, cell with vacuum) on 16 vCPUs (AMD EPYC), summing to 54 min.", "r²SCAN relaxation in a fixed cell, 2 runs (spin-polarised, cell with vacuum): 14 min (18 atoms, 45 k-points, 4 steps) and 56 min (36 atoms, 27 k-points, 7 steps) on 16 vCPUs (AMD EPYC).", "Together these used 40 vCPU-hours.", "These runs were for 6 cuts of its faces together."]}}